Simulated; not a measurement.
{"material": "amorphous SiO₂/largely crystalline HfO₂ with an oxide layer of 75% Ac and 25% Ga", "family": "dipole layers between amorphous silica and largely crystalline hafnia", "design": {"dopant": "Ac", "codopant": "Ga", "share": 25}, "added_cations_1e14_per_cm2": {"Ac": 5.44, "Ga": 1.81}, "method": "Learned potentials made this structure. NEP89 quenched the two films, and PET-MAD relaxed them, and then, with every mass set to 25 u, melted the middle of the stack at 5000 K, held it at 3200 K for 4.5 ps, cooled it to 1400 K in 9 ps and then to 100 K, and relaxed it. r²SCAN at 500 eV (PAW, Γ point, dipole correction) then relaxed it for up to 12 steps, towards 0.12 eV/Å. Atoms tagged 0 stayed where the potentials put them, and those tagged 2 moved as one body. The undoped stacks' and crystalline oxides' values were calculated beforehand in the DFT code, with the same PAW files. A threshold shift is the vacuum step of a blank, which is the same stack with a layer of HfO₂, less this stack's.", "check_against_measurements": "This method missed its check: for six elements, differences between mean shifts were 0.32 V off, where 0.25 was allowed and predicting no change gives 0.44. That supports a large change's direction, and not its size. The other quantities are unchecked. No measured shift was compared for Ac. No measured shift was compared for Ga.", "limits": "There is no silicon channel, gate metal or fixed charge, and the layer was put at the interface by hand. The potentials have no explicit long-range electrostatics. PET-MAD's energies favour large dipoles more than r²SCAN's do, so it probably exaggerates differences between layers. The slab's free faces can set its gap. The melt's height is fixed by an assumed volume for each oxide, which the added thickness mostly repeats.", "note": "This is one small glass. Its step scatters from glass to glass by 0.6 to 1.2 V, depending on the layer, so only the mean of many is a prediction. A state's shares are as the DFT code divides it among the atoms, and another division would give other shares.", "zero_of_the_shifts": "The blank only adds HfO₂ to HfO₂, which should shift nothing, yet its vacuum step lies 0.26 ± 0.05 V from that of the stack with no layer, for an unknown cause. So the zero of these shifts is unsure by about that much, and those from the blank were mostly more negative than the measured ones.", "threshold_shift_of_all_cells_V": {"mean": -0.491, "standard_error": 0.072, "cells": 126, "mean_from_the_stack_with_no_layer": -0.238}, "r2SCAN": {"vacuum_step_hafnia_less_silica_eV": -0.76, "slab_gap_eV": 4.157, "highest_filled_state_shares": {"Si": 0.0, "O": 0.95, "Hf": 0.04, "Ac": 0.0, "Ga": 0.0}, "lowest_empty_state_shares": {"Si": 0.01, "O": 0.49, "Hf": 0.45, "Ac": 0.04, "Ga": 0.01}, "threshold_shift_V": -1.262, "largest_force_left_eV_per_angstrom": 0.098, "dopants": {"Ac": {"effective_coordination_number": 5.41, "oxygen_bond_angstrom": 2.539, "share_of_its_oxygens_on_Si": 0.35, "share_of_its_oxygens_on_Hf": 0.77}, "Ga": {"effective_coordination_number": 4.55, "oxygen_bond_angstrom": 1.922, "share_of_its_oxygens_on_Si": 0.5, "share_of_its_oxygens_on_Hf": 0.6}}, "Si_O_Si_bridges": 41, "oxygens_on_one_Si": 14, "O_O_bonds": 0}, "structure_from_the_learned_potentials": {"cell_angstrom": [10.5, 10.5, 29.0], "elements": "Si O Si O Si O Si Si O O O Si O Si O O O Si O O O O Si O Si O O O O Si O O O O O O Si Si Si Si Si O O O O O Si O O O O O O O O O Si O O O Si Si O O O Si O Si O O Si Si O O Hf Hf O O Hf O Hf O O O O Hf Hf O Hf O Hf O O Hf O O O O O Hf O Hf O O O O Hf O O O O Hf O O Hf O O Hf Hf O O Hf O Hf Hf O Hf O O O Hf O O O Hf O O O O O O Hf Hf O O O O Ac O O O Ga Ac O Ac Ac O O O Ac O Ac O Ga", "tags": "01010000111111011111110110011001001011101000011110000010000101001101001012122112212112211222111221112121111122121111221112221212122122122212122211111111111111111111", "positions_angstrom": [[3.743, 9.258, 7.233], [5.438, 3.312, 11.006], [0.996, 9.025, 6.391], [4.703, 3.029, 13.493], [5.669, 6.847, 7.399], [3.729, 0.395, 7.446], [1.188, 6.043, 6.072], [9.689, 3.949, 5.84], [8.298, 9.09, 13.174], [1.354, 0.391, 10.024], [6.682, 7.002, 12.821], [8.742, 0.893, 9.237], [1.164, 8.382, 10.4], [1.844, 4.894, 10.409], [6.398, 7.084, 8.824], [3.673, 7.722, 11.277], [0.628, 2.838, 14.444], [7.645, 5.728, 12.393], [0.369, 4.555, 9.815], [8.732, 1.802, 10.552], [7.152, 2.011, 12.659], [1.648, 5.093, 12.004], [3.985, 4.706, 6.193], [9.594, 1.067, 12.997], [4.613, 4.957, 17.376], [5.349, 4.508, 5.268], [6.988, 3.467, 7.101], [9.353, 3.554, 12.391], [3.713, 1.36, 10.681], [10.188, 5.199, 8.506], [9.614, 4.097, 7.468], [1.555, 1.794, 12.282], [8.946, 6.193, 8.791], [3.477, 3.138, 6.432], [2.467, 6.209, 9.712], [4.702, 2.614, 8.513], [5.987, 3.145, 12.541], [7.168, 8.484, 12.201], [4.228, 2.762, 10.055], [4.295, 1.884, 7.129], [8.7, 2.128, 12.122], [2.595, 9.152, 6.084], [4.532, 5.652, 7.444], [8.241, 4.316, 5.135], [0.747, 9.041, 8.002], [2.949, 3.748, 10.151], [2.699, 7.784, 9.98], [7.86, 8.01, 10.747], [6.72, 4.54, 13.051], [8.18, 1.117, 6.097], [0.695, 7.567, 5.725], [9.844, 1.242, 8.106], [0.072, 10.287, 5.903], [0.232, 5.026, 5.254], [9.407, 9.939, 9.729], [2.716, 5.594, 5.668], [6.854, 4.629, 5.95], [5.634, 1.477, 6.316], [7.288, 1.22, 8.508], [2.678, 9.994, 12.206], [9.772, 1.103, 6.455], [0.601, 1.447, 13.587], [5.046, 8.304, 6.896], [3.22, 8.6, 8.626], [7.505, 5.492, 10.789], [7.701, 6.722, 9.733], [6.85, 6.189, 6.46], [0.503, 9.604, 9.486], [0.929, 5.877, 7.683], [10.278, 2.436, 5.656], [2.338, 0.756, 11.28], [7.044, 1.832, 7.012], [4.241, 1.168, 19.88], [2.952, 3.102, 21.852], [2.989, 9.997, 19.331], [1.703, 6.594, 23.438], [5.807, 4.848, 23.862], [5.886, 9.434, 12.099], [10.173, 6.56, 19.552], [0.557, 4.845, 23.865], [1.704, 3.096, 23.438], [1.392, 5.47, 19.877], [8.202, 3.095, 21.853], [4.127, 10.028, 17.645], [0.095, 2.811, 18.552], [9.615, 8.344, 22.334], [6.954, 3.096, 23.439], [4.258, 5.13, 15.759], [0.037, 0.754, 18.353], [0.559, 8.345, 23.859], [4.366, 8.348, 22.334], [5.481, 10.098, 22.049], [4.533, 5.31, 20.203], [5.624, 1.6, 18.399], [1.63, 8.146, 19.072], [0.559, 1.346, 23.861], [8.201, 6.599, 21.852], [2.409, 7.683, 16.246], [8.172, 6.475, 18.908], [4.332, 8.82, 15.926], [3.0, 4.85, 23.811], [2.964, 6.688, 19.755], [0.229, 6.593, 22.049], [1.578, 0.92, 19.682], [9.572, 8.344, 20.294], [4.021, 8.367, 20.196], [8.105, 9.693, 19.744], [9.652, 1.446, 16.566], [0.232, 3.096, 22.048], [2.95, 10.096, 21.851], [10.425, 6.625, 17.579], [9.616, 4.844, 22.335], [9.443, 4.788, 20.288], [6.637, 8.35, 19.966], [0.1, 4.711, 13.486], [4.334, 10.343, 14.746], [8.251, 1.35, 23.81], [1.702, 10.095, 23.436], [0.712, 8.445, 17.056], [9.173, 1.146, 19.994], [3.305, 5.805, 17.926], [9.616, 1.347, 22.335], [5.808, 1.346, 23.864], [6.952, 6.597, 23.437], [8.663, 3.167, 19.45], [3.001, 8.346, 23.809], [6.474, 6.461, 19.904], [3.0, 1.348, 23.804], [4.391, 3.368, 17.752], [8.248, 4.848, 23.807], [4.366, 4.848, 22.335], [6.737, 2.903, 19.303], [8.251, 8.347, 23.811], [8.2, 10.098, 21.853], [10.223, 3.393, 16.525], [5.48, 3.097, 22.05], [2.951, 6.597, 21.852], [5.809, 8.349, 23.861], [9.408, 9.551, 18.043], [0.227, 10.095, 22.049], [5.894, 1.575, 16.363], [4.368, 1.346, 22.333], [6.954, 10.097, 23.44], [5.48, 6.598, 22.047], [1.021, 0.131, 14.367], [7.033, 0.188, 18.36], [4.008, 7.871, 14.03], [3.886, 5.74, 13.204], [5.929, 5.743, 17.9], [9.159, 6.12, 12.893], [1.72, 5.691, 14.421], [2.286, 5.713, 16.205], [2.347, 3.256, 19.435], [8.626, 4.064, 17.579], [0.086, 8.656, 13.348], [7.687, 10.41, 15.913], [9.594, 4.841, 15.227], [1.524, 10.255, 17.432], [6.274, 8.422, 16.103], [8.101, 6.331, 16.527], [9.853, 8.378, 15.54], [3.777, 1.971, 15.397], [1.631, 4.045, 16.788], [4.188, 9.044, 12.594]]}, "structure_after_r2SCAN": {"cell_angstrom": [10.5, 10.5, 29.0], "elements": "Si O Si O Si O Si Si O O O Si O Si O O O Si O O O O Si O Si O O O O Si O O O O O O Si Si Si Si Si O O O O O Si O O O O O O O O O Si O O O Si Si O O O Si O Si O O Si Si O O Hf Hf O O Hf O Hf O O O O Hf Hf O Hf O Hf O O Hf O O O O O Hf O Hf O O O O Hf O O O O Hf O O Hf O O Hf Hf O O Hf O Hf Hf O Hf O O O Hf O O O Hf O O O O O O Hf Hf O O O O Ac O O O Ga Ac O Ac Ac O O O Ac O Ac O Ga", "tags": "01010000111111011111110110011001001011101000011110000010000101001101001012122112212112211222111221112121111122121111221112221212122122122212122211111111111111111111", "positions_angstrom": [[3.743, 9.258, 7.233], [5.51, 3.314, 10.948], [0.996, 9.025, 6.391], [4.674, 3.067, 13.38], [5.669, 6.847, 7.399], [3.729, 0.395, 7.446], [1.188, 6.043, 6.072], [9.689, 3.949, 5.84], [8.278, 9.194, 13.063], [1.354, 0.411, 9.948], [6.668, 7.063, 12.757], [8.74, 0.884, 9.237], [1.149, 8.389, 10.388], [1.87, 4.9, 10.369], [6.398, 7.084, 8.824], [3.671, 7.777, 11.283], [0.664, 2.975, 14.301], [7.616, 5.781, 12.33], [0.399, 4.535, 9.78], [8.73, 1.783, 10.544], [7.178, 2.052, 12.665], [1.667, 5.08, 11.952], [3.985, 4.706, 6.193], [9.636, 1.122, 12.98], [4.473, 4.992, 17.157], [5.349, 4.508, 5.268], [6.988, 3.467, 7.101], [9.342, 3.61, 12.286], [3.725, 1.376, 10.643], [10.188, 5.199, 8.506], [9.614, 4.097, 7.468], [1.55, 1.869, 12.149], [8.946, 6.193, 8.791], [3.477, 3.138, 6.432], [2.462, 6.239, 9.692], [4.702, 2.614, 8.513], [6.008, 3.175, 12.51], [7.153, 8.545, 12.122], [4.263, 2.779, 10.055], [4.295, 1.884, 7.129], [8.717, 2.167, 12.1], [2.595, 9.152, 6.084], [4.532, 5.652, 7.444], [8.241, 4.316, 5.135], [0.747, 9.041, 8.002], [3.01, 3.794, 10.106], [2.708, 7.808, 9.999], [7.87, 8.032, 10.693], [6.708, 4.592, 13.008], [8.18, 1.117, 6.097], [0.695, 7.567, 5.725], [9.844, 1.242, 8.106], [0.072, 10.287, 5.903], [0.232, 5.026, 5.254], [9.406, 9.932, 9.706], [2.716, 5.594, 5.668], [6.854, 4.629, 5.95], [5.634, 1.477, 6.316], [7.288, 1.22, 8.508], [2.626, 10.007, 12.11], [9.772, 1.103, 6.455], [0.649, 1.559, 13.501], [5.046, 8.304, 6.896], [3.22, 8.6, 8.626], [7.446, 5.502, 10.738], [7.703, 6.736, 9.718], [6.85, 6.189, 6.46], [0.502, 9.608, 9.478], [0.929, 5.877, 7.683], [10.278, 2.436, 5.656], [2.332, 0.788, 11.208], [7.044, 1.832, 7.012], [4.107, 1.235, 19.674], [2.782, 3.184, 21.611], [2.849, 10.141, 19.121], [1.534, 6.676, 23.197], [5.637, 4.931, 23.621], [5.857, 9.465, 11.971], [10.036, 6.636, 19.319], [0.387, 4.927, 23.624], [1.534, 3.178, 23.197], [1.241, 5.537, 19.668], [8.032, 3.178, 21.611], [4.028, 10.309, 17.381], [-0.038, 2.901, 18.375], [9.446, 8.426, 22.093], [6.784, 3.179, 23.198], [4.102, 5.19, 15.556], [-0.081, 0.853, 18.181], [0.389, 8.427, 23.618], [4.196, 8.43, 22.093], [5.311, 10.18, 21.808], [4.357, 5.368, 19.989], [5.493, 1.59, 18.115], [1.415, 8.201, 18.928], [0.389, 1.429, 23.62], [8.031, 6.682, 21.611], [2.372, 7.845, 16.186], [8.027, 6.591, 18.68], [4.283, 8.893, 15.786], [2.83, 4.932, 23.569], [2.794, 6.778, 19.53], [0.06, 6.675, 21.808], [1.427, 1.015, 19.539], [9.406, 8.41, 20.07], [3.859, 8.464, 19.931], [7.974, 9.765, 19.502], [9.612, 1.514, 16.35], [0.062, 3.179, 21.807], [2.78, 10.178, 21.61], [10.319, 6.695, 17.35], [9.446, 4.927, 22.094], [9.235, 4.891, 20.058], [6.487, 8.435, 19.774], [0.06, 4.825, 13.376], [4.371, 10.323, 14.422], [8.081, 1.432, 23.569], [1.533, 10.177, 23.194], [0.599, 8.548, 16.922], [9.017, 1.212, 19.775], [3.178, 5.845, 17.741], [9.447, 1.429, 22.093], [5.638, 1.429, 23.623], [6.782, 6.68, 23.196], [8.498, 3.242, 19.233], [2.831, 8.429, 23.568], [6.339, 6.554, 19.678], [2.83, 1.431, 23.562], [4.259, 3.396, 17.507], [8.078, 4.93, 23.566], [4.196, 4.93, 22.094], [6.601, 2.9, 19.054], [8.082, 8.429, 23.569], [8.03, 10.18, 21.612], [10.118, 3.48, 16.362], [5.31, 3.179, 21.809], [2.781, 6.679, 21.611], [5.639, 8.432, 23.62], [9.33, 9.637, 17.85], [0.058, 10.178, 21.807], [5.831, 1.631, 16.116], [4.198, 1.429, 22.092], [6.784, 10.179, 23.198], [5.31, 6.681, 21.806], [1.197, 0.313, 14.31], [6.924, 0.221, 18.112], [3.972, 7.882, 13.986], [3.9, 5.783, 13.078], [5.786, 5.78, 17.691], [9.136, 6.202, 12.75], [1.534, 5.995, 14.283], [2.141, 5.871, 16.039], [2.259, 3.36, 19.19], [8.481, 4.121, 17.38], [0.146, 8.75, 13.227], [7.658, 10.488, 15.646], [9.47, 4.877, 15.049], [1.452, 10.342, 17.328], [6.185, 8.476, 15.989], [7.952, 6.386, 16.307], [9.814, 8.543, 15.372], [3.631, 1.946, 15.214], [1.486, 4.196, 16.606], [4.195, 9.202, 12.676]]}, "run_times": ["melt and quench of 2 cells with the learned potential PET-MAD, 64 runs (164 atoms): 3,773 to 7,438 s each on 4 vCPUs (AMD EPYC).", "r²SCAN relaxation, 128 runs (164 atoms): 340 to 8,489 s each on 16 vCPUs (AMD EPYC, Intel Xeon).", "HSE06 single point, 4 runs (164 atoms): 819 to 1,460 s each on 16 vCPUs (AMD EPYC)."]}